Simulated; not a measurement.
{"material": "amorphous Si₁O₀.₄₄N₁.₀₄ on GaN", "family": "amorphous insulators on GaN and silicon carbide", "design": {"channel": "GaN", "host": "Si", "guest": "Si", "share": 0.2, "nitrogen": 0.7}, "what": "one periodic stack of amorphous Si₁O₀.₄₄N₁.₀₄ and GaN(0001), with two interfaces", "formula": "Ga120H18N182O26Si55", "method": "Quenched from the melt with the learned potential PET-MAD, and partly relaxed in r²SCAN with the channel's inner planes held. The barriers use this stack's line-up, HSE06 edges for the channel, and dielectric-dependent PBE0 edges for the vibrating glass. The channel is two mirrored halves, whose backs are capped with hydrogen and face each other across a gap.", "check_against_measurements": {"summary": "Barriers for holes were compared with 18 photoemission values from three groups, mostly of simple oxides on GaN. A change of insulator within one group's values was 0.63 eV off, against 1.03 eV for predicting no change, but among the metal oxides alone it was hardly better than predicting no change. Barriers for electrons failed the same check (1.6 eV off, no better than no change), and oxynitrides, the interface's own dipole and the other properties are unchecked.", "properties": {"barrier for holes": {"bar": "missed, with an error in a change of 0.63 eV, where 0.5 was allowed and predicting no change gives 1.03", "least_change_taken_as_resolved": "0.65 eV"}}, "failed": {"barrier for electrons": "an error in a change of 1.63 eV, against a bar of 0.50 and 1.60 for predicting no change"}}, "known_limit": "Against 12 measured cases on GaN and SiC, ten of this method's conduction edges were within about 0.8 eV, as often high as low. MgO's was about 3 eV too low, and that of an oxide of Al and Ti 1.5 eV too high. So a change in the barrier for electrons between insulators was no better than predicting none.", "caveats": ["By our own rule, a cell is partly crystallised if its cations' strongest Bragg peak is over half a perfect crystal's. Glassy ones have 0.15 to 0.4 of it, and some lie between.", "The hybrid's gaps of these glasses can miss those of real films by about 2 eV either way. Silica's is 9.9 eV against a measured 8.9 (Afanas'ev and Stesmans, 2000), and MgO's barriers on GaN are 2.3 eV for holes and 0.1 for electrons, against a measured 1.2 and 2.8 (Supardan and colleagues, 2019)."], "against_photoemission": "This very pair wasn't compared. In the check's Si₃N₄ on GaN, the barrier for holes is 0.53 eV above one group's measured value. Nitrogen moves the valence edge, and this design may miss by another amount.", "quench_ps": 13.8, "partly_crystallised": false, "strongest_bragg_peak_of_the_cations": 0.251, "barriers_ev": {"electrons": 2.69, "holes": -0.056}, "r2scan_gap_at_one_k_point_ev": 1.235, "largest_force_left_ev_angstrom": 0.048, "structure_from_learned_potential": {"lattice_angstrom": [[9.567, 5.524, 0.0], [-9.567, 5.524, 0.0], [0.0, 0.0, 45.435]], "sites_fractional": [["Ga", 0.997, 0.4952, 0.6091], ["Ga", 0.1651, 0.8359, 0.6185], ["Ga", 0.0017, 0.9975, 0.6182], ["Ga", 0.1633, 0.3341, 0.6163], ["Ga", 0.3336, 0.6676, 0.6153], ["Ga", 0.3355, 0.1702, 0.6197], ["Ga", 0.4973, 0.505, 0.6176], ["Ga", 0.6813, 0.8276, 0.618], ["Ga", 0.5004, 0.9982, 0.6171], ["Ga", 0.6561, 0.3226, 0.6172], ["Ga", 0.8298, 0.6598, 0.6271], ["Ga", 0.8264, 0.1568, 0.6183], ["N", 0.1665, 0.6697, 0.6025], ["N", 0.3336, 0.0023, 0.6039], ["N", 0.1656, 0.1654, 0.6043], ["N", 0.3294, 0.4999, 0.6016], ["N", 0.5085, 0.8304, 0.6042], ["N", 0.4978, 0.3361, 0.6035], ["N", 0.6697, 0.6595, 0.6043], ["N", 0.8374, 0.9959, 0.6031], ["N", 0.6649, 0.1603, 0.6022], ["N", 0.827, 0.4963, 0.604], ["N", 0.9948, 0.8267, 0.6063], ["N", 0.9934, 0.3219, 0.6017], ["Ga", 0.1682, 0.669, 0.5594], ["Ga", 0.3336, 0.001, 0.5609], ["Ga", 0.1668, 0.166, 0.5609], ["Ga", 0.3333, 0.4999, 0.5595], ["Ga", 0.5023, 0.8335, 0.5606], ["Ga", 0.4995, 0.3336, 0.5607], ["Ga", 0.6678, 0.6654, 0.5613], ["Ga", 0.834, 0.9994, 0.5603], ["Ga", 0.6669, 0.1661, 0.56], ["Ga", 0.8296, 0.5005, 0.5608], ["Ga", 0.998, 0.8311, 0.562], ["Ga", 0.999, 0.3296, 0.5592], ["N", 0.0, 0.5, 0.5463], ["N", 0.1667, 0.8333, 0.5463], ["N", 0.0, 0.0, 0.5463], ["N", 0.1667, 0.3333, 0.5463], ["N", 0.3333, 0.6667, 0.5463], ["N", 0.3333, 0.1667, 0.5463], ["N", 0.5, 0.5, 0.5463], ["N", 0.6667, 0.8333, 0.5463], ["N", 0.5, 0.0, 0.5463], ["N", 0.6667, 0.3333, 0.5463], ["N", 0.8333, 0.6667, 0.5463], ["N", 0.8333, 0.1667, 0.5463], ["Ga", 0.0, 0.5, 0.5032], ["Ga", 0.1667, 0.8333, 0.5032], ["Ga", 0.0, 0.0, 0.5032], ["Ga", 0.1667, 0.3333, 0.5032], ["Ga", 0.3333, 0.6667, 0.5032], ["Ga", 0.3333, 0.1667, 0.5032], ["Ga", 0.5, 0.5, 0.5032], ["Ga", 0.6667, 0.8333, 0.5032], ["Ga", 0.5, 0.0, 0.5032], ["Ga", 0.6667, 0.3333, 0.5032], ["Ga", 0.8333, 0.6667, 0.5032], ["Ga", 0.8333, 0.1667, 0.5032], ["N", 0.1667, 0.6667, 0.4891], ["N", 0.3333, 1.0, 0.4891], ["N", 0.1667, 0.1667, 0.4891], ["N", 0.3333, 0.5, 0.4891], ["N", 0.5, 0.8333, 0.4891], ["N", 0.5, 0.3333, 0.4891], ["N", 0.6667, 0.6667, 0.4891], ["N", 0.8333, 1.0, 0.4891], ["N", 0.6667, 0.1667, 0.4891], ["N", 0.8333, 0.5, 0.4891], ["N", 0.0, 0.8333, 0.4891], ["N", 1.0, 0.3333, 0.4891], ["Ga", 0.1667, 0.6667, 0.446], ["Ga", 0.3333, 1.0, 0.446], ["Ga", 0.1667, 0.1667, 0.446], ["Ga", 0.3333, 0.5, 0.446], ["Ga", 0.5, 0.8333, 0.446], ["Ga", 0.5, 0.3333, 0.446], ["Ga", 0.6667, 0.6667, 0.446], ["Ga", 0.8333, 1.0, 0.446], ["Ga", 0.6667, 0.1667, 0.446], ["Ga", 0.8333, 0.5, 0.446], ["Ga", 0.0, 0.8333, 0.446], ["Ga", 1.0, 0.3333, 0.446], ["N", 0.0, 0.5, 0.432], ["N", 0.1667, 0.8333, 0.432], ["N", 0.0, 0.0, 0.432], ["N", 0.1667, 0.3333, 0.432], ["N", 0.3333, 0.6667, 0.432], ["N", 0.3333, 0.1667, 0.432], ["N", 0.5, 0.5, 0.432], ["N", 0.6667, 0.8333, 0.432], ["N", 0.5, 0.0, 0.432], ["N", 0.6667, 0.3333, 0.432], ["N", 0.8333, 0.6667, 0.432], ["N", 0.8333, 0.1667, 0.432], ["Ga", 0.0, 0.5, 0.3889], ["Ga", 0.1667, 0.8333, 0.3889], ["Ga", 0.0, 0.0, 0.3889], ["Ga", 0.1667, 0.3333, 0.3889], ["Ga", 0.3333, 0.6667, 0.3889], ["Ga", 0.3333, 0.1667, 0.3889], ["Ga", 0.5, 0.5, 0.3889], ["Ga", 0.6667, 0.8333, 0.3889], ["Ga", 0.5, 0.0, 0.3889], ["Ga", 0.6667, 0.3333, 0.3889], ["Ga", 0.8333, 0.6667, 0.3889], ["Ga", 0.8333, 0.1667, 0.3889], ["N", 0.1667, 0.6667, 0.3748], ["N", 0.3333, 1.0, 0.3748], ["N", 0.1667, 0.1667, 0.3748], ["N", 0.3333, 0.5, 0.3748], ["N", 0.5, 0.8333, 0.3748], ["N", 0.5, 0.3333, 0.3748], ["N", 0.6667, 0.6667, 0.3748], ["N", 0.8333, 1.0, 0.3748], ["N", 0.6667, 0.1667, 0.3748], ["N", 0.8333, 0.5, 0.3748], ["N", 0.0, 0.8333, 0.3748], ["N", 1.0, 0.3333, 0.3748], ["H", 0.3333, 1.0, 0.3523], ["H", 0.1667, 0.1667, 0.3523], ["H", 0.3333, 0.5, 0.3523], ["H", 0.5, 0.8333, 0.3523], ["H", 0.6667, 0.6667, 0.3523], ["H", 0.6667, 0.1667, 0.3523], ["H", 0.8333, 0.5, 0.3523], ["H", 0.0, 0.8333, 0.3523], ["H", 1.0, 0.3333, 0.3523], ["Ga", 0.0017, 0.4976, 0.996], ["Ga", 0.1749, 0.8219, 0.9993], ["Ga", 0.0086, 0.0019, 0.9995], ["Ga", 0.1748, 0.3365, 0.9998], ["Ga", 0.331, 0.6752, 0.0005], ["Ga", 0.3311, 0.1644, 0.0034], ["Ga", 0.5117, 0.5054, 0.002], ["Ga", 0.6812, 0.8424, 0.0026], ["Ga", 0.5055, 0.0055, 0.0023], ["Ga", 0.6707, 0.3262, 0.9988], ["Ga", 0.842, 0.6629, 0.0015], ["Ga", 0.8461, 0.1666, 0.9986], ["N", 0.1617, 0.6571, 0.0156], ["N", 0.3358, 0.9956, 0.0144], ["N", 0.1683, 0.1691, 0.0156], ["N", 0.3419, 0.5097, 0.0128], ["N", 0.5046, 0.8366, 0.0123], ["N", 0.5035, 0.3314, 0.0131], ["N", 0.6747, 0.675, 0.0165], ["N", 0.8468, 0.0057, 0.0161], ["N", 0.6745, 0.1636, 0.0132], ["N", 0.8331, 0.4897, 0.0149], ["N", 0.0116, 0.8346, 0.0126], ["N", 0.0061, 0.3354, 0.0136], ["Ga", 0.1643, 0.6641, 0.0578], ["Ga", 0.3327, 0.9984, 0.0578], ["Ga", 0.1654, 0.1669, 0.0579], ["Ga", 0.3336, 0.5008, 0.0569], ["Ga", 0.5006, 0.8331, 0.0573], ["Ga", 0.5015, 0.3335, 0.0572], ["Ga", 0.668, 0.668, 0.0584], ["Ga", 0.836, 0.0021, 0.0579], ["Ga", 0.6691, 0.1674, 0.0571], ["Ga", 0.834, 0.4981, 0.0571], ["Ga", 0.0015, 0.8339, 0.0567], ["Ga", 0.0006, 0.3344, 0.0562], ["N", 0.0, 0.5, 0.0712], ["N", 0.1667, 0.8333, 0.0712], ["N", 0.0, 0.0, 0.0712], ["N", 0.1667, 0.3333, 0.0712], ["N", 0.3333, 0.6667, 0.0712], ["N", 0.3333, 0.1667, 0.0712], ["N", 0.5, 0.5, 0.0712], ["N", 0.6667, 0.8333, 0.0712], ["N", 0.5, 0.0, 0.0712], ["N", 0.6667, 0.3333, 0.0712], ["N", 0.8333, 0.6667, 0.0712], ["N", 0.8333, 0.1667, 0.0712], ["Ga", 0.0, 0.5, 0.1143], ["Ga", 0.1667, 0.8333, 0.1143], ["Ga", 0.0, 0.0, 0.1143], ["Ga", 0.1667, 0.3333, 0.1143], ["Ga", 0.3333, 0.6667, 0.1143], ["Ga", 0.3333, 0.1667, 0.1143], ["Ga", 0.5, 0.5, 0.1143], ["Ga", 0.6667, 0.8333, 0.1143], ["Ga", 0.5, 0.0, 0.1143], ["Ga", 0.6667, 0.3333, 0.1143], ["Ga", 0.8333, 0.6667, 0.1143], ["Ga", 0.8333, 0.1667, 0.1143], ["N", 0.1667, 0.6667, 0.1284], ["N", 0.3333, 1.0, 0.1284], ["N", 0.1667, 0.1667, 0.1284], ["N", 0.3333, 0.5, 0.1284], ["N", 0.5, 0.8333, 0.1284], ["N", 0.5, 0.3333, 0.1284], ["N", 0.6667, 0.6667, 0.1284], ["N", 0.8333, 1.0, 0.1284], ["N", 0.6667, 0.1667, 0.1284], ["N", 0.8333, 0.5, 0.1284], ["N", 0.0, 0.8333, 0.1284], ["N", 1.0, 0.3333, 0.1284], ["Ga", 0.1667, 0.6667, 0.1715], ["Ga", 0.3333, 1.0, 0.1715], ["Ga", 0.1667, 0.1667, 0.1715], ["Ga", 0.3333, 0.5, 0.1715], ["Ga", 0.5, 0.8333, 0.1715], ["Ga", 0.5, 0.3333, 0.1715], ["Ga", 0.6667, 0.6667, 0.1715], ["Ga", 0.8333, 1.0, 0.1715], ["Ga", 0.6667, 0.1667, 0.1715], ["Ga", 0.8333, 0.5, 0.1715], ["Ga", 0.0, 0.8333, 0.1715], ["Ga", 1.0, 0.3333, 0.1715], ["N", 0.0, 0.5, 0.1856], ["N", 0.1667, 0.8333, 0.1856], ["N", 0.0, 0.0, 0.1856], ["N", 0.1667, 0.3333, 0.1856], ["N", 0.3333, 0.6667, 0.1856], ["N", 0.3333, 0.1667, 0.1856], ["N", 0.5, 0.5, 0.1856], ["N", 0.6667, 0.8333, 0.1856], ["N", 0.5, 0.0, 0.1856], ["N", 0.6667, 0.3333, 0.1856], ["N", 0.8333, 0.6667, 0.1856], ["N", 0.8333, 0.1667, 0.1856], ["Ga", 0.0, 0.5, 0.2287], ["Ga", 0.1667, 0.8333, 0.2287], ["Ga", 0.0, 0.0, 0.2287], ["Ga", 0.1667, 0.3333, 0.2287], ["Ga", 0.3333, 0.6667, 0.2287], ["Ga", 0.3333, 0.1667, 0.2287], ["Ga", 0.5, 0.5, 0.2287], ["Ga", 0.6667, 0.8333, 0.2287], ["Ga", 0.5, 0.0, 0.2287], ["Ga", 0.6667, 0.3333, 0.2287], ["Ga", 0.8333, 0.6667, 0.2287], ["Ga", 0.8333, 0.1667, 0.2287], ["N", 0.1667, 0.6667, 0.2427], ["N", 0.3333, 1.0, 0.2427], ["N", 0.1667, 0.1667, 0.2427], ["N", 0.3333, 0.5, 0.2427], ["N", 0.5, 0.8333, 0.2427], ["N", 0.5, 0.3333, 0.2427], ["N", 0.6667, 0.6667, 0.2427], ["N", 0.8333, 1.0, 0.2427], ["N", 0.6667, 0.1667, 0.2427], ["N", 0.8333, 0.5, 0.2427], ["N", 0.0, 0.8333, 0.2427], ["N", 1.0, 0.3333, 0.2427], ["H", 0.3333, 1.0, 0.2652], ["H", 0.1667, 0.1667, 0.2652], ["H", 0.3333, 0.5, 0.2652], ["H", 0.5, 0.8333, 0.2652], ["H", 0.6667, 0.6667, 0.2652], ["H", 0.6667, 0.1667, 0.2652], ["H", 0.8333, 0.5, 0.2652], ["H", 0.0, 0.8333, 0.2652], ["H", 1.0, 0.3333, 0.2652], ["Si", 0.0278, 0.3164, 0.9446], ["O", 0.8493, 0.4977, 0.8788], ["N", 0.3013, 0.6696, 0.6594], ["Si", 0.7796, 0.147, 0.7825], ["N", 0.68, 0.2938, 0.6569], ["N", 0.0493, 0.7361, 0.8567], ["O", 0.801, 0.1847, 0.8761], ["Si", 0.8443, 0.4253, 0.6661], ["Si", 0.5619, 0.833, 0.7793], ["Si", 0.2498, 0.0448, 0.8527], ["N", 0.606, 0.7167, 0.9238], ["Si", 0.9059, 0.1372, 0.8899], ["N", 0.9691, 0.8281, 0.7046], ["Si", 0.1568, 0.8433, 0.8893], ["N", 0.5072, 0.5284, 0.7546], ["N", 0.3094, 0.5949, 0.9253], ["N", 0.0049, 0.9866, 0.9544], ["Si", 0.2847, 0.8236, 0.8327], ["Si", 0.2275, 0.6381, 0.7824], ["Si", 0.9472, 0.767, 0.7422], ["Si", 0.5607, 0.2606, 0.8646], ["O", 0.4586, 0.4952, 0.9558], ["O", 0.2597, 0.4251, 0.8559], ["N", 0.3379, 0.9683, 0.7602], ["Si", 0.744, 0.5583, 0.8845], ["Si", 0.3536, 0.4511, 0.7318], ["N", 0.0203, 0.1765, 0.8608], ["O", 0.8, 0.7211, 0.7593], ["N", 0.3728, 0.6003, 0.7122], ["O", 0.7293, 0.8864, 0.9642], ["N", 0.8034, 0.0891, 0.6585], ["Si", 0.9337, 0.0916, 0.6808], ["Si", 0.7166, 0.132, 0.8452], ["Si", 0.8155, 0.8097, 0.689], ["Si", 0.7464, 0.9869, 0.7311], ["Si", 0.2269, 0.5371, 0.8388], ["N", 0.6957, 0.6622, 0.7064], ["N", 0.3768, 0.2034, 0.8643], ["N", 0.1811, 0.3732, 0.6585], ["Si", 0.4759, 0.0373, 0.7836], ["N", 0.1624, 0.6335, 0.7484], ["O", 0.8037, 0.8025, 0.6528], ["N", 0.194, 0.347, 0.7515], ["Si", 0.1623, 0.0211, 0.9438], ["Si", 0.4459, 0.653, 0.6768], ["N", 0.3934, 0.7348, 0.7675], ["Si", 0.778, 0.5635, 0.7024], ["Si", 0.3613, 0.1963, 0.6956], ["Si", 0.0179, 0.2646, 0.7379], ["O", 0.4606, 0.2766, 0.9249], ["N", 0.103, 0.9655, 0.8757], ["O", 0.9958, 0.4583, 0.6504], ["N", 0.5812, 0.9718, 0.8552], ["Si", 0.0647, 0.9961, 0.7989], ["O", 0.6844, 0.5617, 0.9715], ["Si", 0.7856, 0.5069, 0.9503], ["Si", 0.3323, 0.3713, 0.6693], ["N", 0.1856, 0.8624, 0.6607], ["Si", 0.4853, 0.9857, 0.8827], ["N", 0.9389, 0.932, 0.8265], ["N", 0.1818, 0.3326, 0.9581], ["N", 0.8067, 0.7352, 0.8752], ["N", 0.6963, 0.3294, 0.9551], ["N", 0.8431, 0.5781, 0.667], ["N", 0.3437, 0.8442, 0.7091], ["Si", 0.4629, 0.7241, 0.9086], ["Si", 0.3577, 0.9114, 0.9388], ["Si", 0.6182, 0.5933, 0.9412], ["N", 0.4868, 0.1542, 0.7084], ["N", 0.5623, 0.1559, 0.8955], ["N", 0.0301, 0.2893, 0.9075], ["N", 0.0857, 0.1674, 0.8001], ["N", 0.2654, 0.7714, 0.9626], ["Si", 0.9598, 0.1022, 0.8276], ["N", 0.8219, 0.1245, 0.8181], ["Si", 0.635, 0.9836, 0.6749], ["N", 0.6558, 0.2466, 0.8372], ["N", 0.0448, 0.4769, 0.9543], ["Si", 0.2054, 0.3399, 0.7893], ["Si", 0.9626, 0.8376, 0.8555], ["N", 0.3472, 0.2286, 0.6591], ["Si", 0.5189, 0.4567, 0.7867], ["O", 0.4873, 0.0607, 0.9535], ["N", 0.0738, 0.4789, 0.8592], ["N", 0.6463, 0.8287, 0.7476], ["Si", 0.015, 0.528, 0.7297], ["Si", 0.6605, 0.3173, 0.8021], ["Si", 0.1474, 0.5021, 0.6684], ["O", 0.3297, 0.3837, 0.9055], ["N", 0.4882, 0.9706, 0.6584], ["N", 0.7276, 0.5592, 0.9215], ["N", 0.1146, 0.6777, 0.9053], ["O", 0.02, 0.2222, 0.7035], ["O", 0.5149, 0.1976, 0.7865], ["Si", 0.1694, 0.6245, 0.9365], ["Si", 0.5261, 0.8005, 0.8425], ["O", 0.4149, 0.9513, 0.814], ["Si", 0.3556, 0.9964, 0.723], ["N", 0.6548, 0.464, 0.8015], ["O", 0.651, 0.0327, 0.7098], ["O", 0.7789, 0.2951, 0.7849], ["N", 0.4437, 0.8717, 0.912], ["Si", 0.7131, 0.803, 0.8933], ["N", 0.1791, 0.7414, 0.8024], ["O", 0.9283, 0.6258, 0.9656], ["O", 0.2834, 0.1182, 0.9651], ["O", 0.3611, 0.3661, 0.7986], ["O", 0.8235, 0.3471, 0.6989], ["N", 0.0577, 0.8862, 0.7692], ["O", 0.0422, 0.0352, 0.6646], ["N", 0.4668, 0.5316, 0.6586], ["N", 0.5536, 0.7431, 0.8756], ["O", 0.0927, 0.5304, 0.6985], ["N", 0.9094, 0.5987, 0.7301], ["Si", 0.1054, 0.3486, 0.873], ["N", 0.8323, 0.9581, 0.7036], ["N", 0.3392, 0.7108, 0.8436], ["O", 0.6433, 0.4103, 0.7091], ["O", 0.9699, 0.3777, 0.7441], ["N", 0.2301, 0.9425, 0.9231], ["N", 0.585, 0.4219, 0.8749], ["N", 0.8869, 0.1644, 0.9574], ["O", 0.5823, 0.81, 0.674], ["Si", 0.6457, 0.2756, 0.6947], ["Si", 0.3115, 0.4458, 0.9369], ["Si", 0.8584, 0.0027, 0.9455], ["N", 0.8245, 0.9766, 0.907], ["N", 0.3136, 0.9284, 0.8657], ["Si", 0.2009, 0.8896, 0.7846], ["Si", 0.5619, 0.2112, 0.932], ["Si", 0.4246, 0.3241, 0.8928], ["Si", 0.0178, 0.5839, 0.874], ["Si", 0.326, 0.7105, 0.7321], ["N", 0.8698, 0.1216, 0.7539], ["N", 0.2096, 0.9998, 0.8149], ["N", 0.6121, 0.0142, 0.7759], ["N", 0.59, 0.7821, 0.8115], ["Si", 0.6559, 0.6813, 0.7419], ["N", 0.3506, 0.3411, 0.7059], ["Si", 0.1106, 0.9338, 0.684], ["N", 0.198, 0.4885, 0.8022], ["N", 0.2336, 0.0366, 0.7086], ["Si", 0.3264, 0.8423, 0.6713]]}, "structure_after_r2scan": {"lattice_angstrom": [[9.567, 5.524, 0.0], [-9.567, 5.524, 0.0], [0.0, 0.0, 45.435]], "sites_fractional": [["Ga", 0.9958, 0.4981, 0.609], ["Ga", 0.1631, 0.8391, 0.6184], ["Ga", 0.9991, 0.0005, 0.6184], ["Ga", 0.1614, 0.3372, 0.6165], ["Ga", 0.3326, 0.6698, 0.6157], ["Ga", 0.3337, 0.1743, 0.6198], ["Ga", 0.4966, 0.5084, 0.618], ["Ga", 0.6813, 0.8308, 0.6185], ["Ga", 0.4981, 0.0005, 0.6169], ["Ga", 0.655, 0.3249, 0.6169], ["Ga", 0.8282, 0.6632, 0.6266], ["Ga", 0.8243, 0.1597, 0.6179], ["N", 0.1656, 0.6724, 0.6025], ["N", 0.3319, 0.0055, 0.6038], ["N", 0.1638, 0.1684, 0.6044], ["N", 0.3283, 0.5023, 0.6017], ["N", 0.5074, 0.8322, 0.6043], ["N", 0.4967, 0.3393, 0.6035], ["N", 0.6688, 0.6623, 0.6043], ["N", 0.836, 0.9992, 0.6029], ["N", 0.6629, 0.1625, 0.602], ["N", 0.8261, 0.4986, 0.6037], ["N", 0.993, 0.83, 0.606], ["N", 0.992, 0.3252, 0.6017], ["Ga", 0.1683, 0.6695, 0.5595], ["Ga", 0.3334, 0.0016, 0.5609], ["Ga", 0.1665, 0.1665, 0.5611], ["Ga", 0.3333, 0.5002, 0.5597], ["Ga", 0.5023, 0.8336, 0.5609], ["Ga", 0.4992, 0.3341, 0.5609], ["Ga", 0.6676, 0.6657, 0.5614], ["Ga", 0.8338, 0.9997, 0.5603], ["Ga", 0.6666, 0.1662, 0.56], ["Ga", 0.8294, 0.5006, 0.5608], ["Ga", 0.9976, 0.8316, 0.562], ["Ga", 0.999, 0.33, 0.5593], ["N", 0.0, 0.5, 0.5463], ["N", 0.1667, 0.8333, 0.5463], ["N", 0.0, 0.0, 0.5463], ["N", 0.1667, 0.3333, 0.5463], ["N", 0.3333, 0.6667, 0.5463], ["N", 0.3333, 0.1667, 0.5463], ["N", 0.5, 0.5, 0.5463], ["N", 0.6667, 0.8333, 0.5463], ["N", 0.5, 0.0, 0.5463], ["N", 0.6667, 0.3333, 0.5463], ["N", 0.8333, 0.6667, 0.5463], ["N", 0.8333, 0.1667, 0.5463], ["Ga", 0.0, 0.5, 0.5032], ["Ga", 0.1667, 0.8333, 0.5032], ["Ga", 0.0, 0.0, 0.5032], ["Ga", 0.1667, 0.3333, 0.5032], ["Ga", 0.3333, 0.6667, 0.5032], ["Ga", 0.3333, 0.1667, 0.5032], ["Ga", 0.5, 0.5, 0.5032], ["Ga", 0.6667, 0.8333, 0.5032], ["Ga", 0.5, 0.0, 0.5032], ["Ga", 0.6667, 0.3333, 0.5032], ["Ga", 0.8333, 0.6667, 0.5032], ["Ga", 0.8333, 0.1667, 0.5032], ["N", 0.1667, 0.6667, 0.4891], ["N", 0.3333, 1.0, 0.4891], ["N", 0.1667, 0.1667, 0.4891], ["N", 0.3333, 0.5, 0.4891], ["N", 0.5, 0.8333, 0.4891], ["N", 0.5, 0.3333, 0.4891], ["N", 0.6667, 0.6667, 0.4891], ["N", 0.8333, 1.0, 0.4891], ["N", 0.6667, 0.1667, 0.4891], ["N", 0.8333, 0.5, 0.4891], ["N", 0.0, 0.8333, 0.4891], ["N", 1.0, 0.3333, 0.4891], ["Ga", 0.1667, 0.6667, 0.446], ["Ga", 0.3333, 1.0, 0.446], ["Ga", 0.1667, 0.1667, 0.446], ["Ga", 0.3333, 0.5, 0.446], ["Ga", 0.5, 0.8333, 0.446], ["Ga", 0.5, 0.3333, 0.446], ["Ga", 0.6667, 0.6667, 0.446], ["Ga", 0.8333, 1.0, 0.446], ["Ga", 0.6667, 0.1667, 0.446], ["Ga", 0.8333, 0.5, 0.446], ["Ga", 0.0, 0.8333, 0.446], ["Ga", 1.0, 0.3333, 0.446], ["N", 0.0, 0.5, 0.432], ["N", 0.1667, 0.8333, 0.432], ["N", 0.0, 0.0, 0.432], ["N", 0.1667, 0.3333, 0.432], ["N", 0.3333, 0.6667, 0.432], ["N", 0.3333, 0.1667, 0.432], ["N", 0.5, 0.5, 0.432], ["N", 0.6667, 0.8333, 0.432], ["N", 0.5, 0.0, 0.432], ["N", 0.6667, 0.3333, 0.432], ["N", 0.8333, 0.6667, 0.432], ["N", 0.8333, 0.1667, 0.432], ["Ga", 0.0, 0.5, 0.3889], ["Ga", 0.1667, 0.8333, 0.3889], ["Ga", 0.0, 0.0, 0.3889], ["Ga", 0.1667, 0.3333, 0.3889], ["Ga", 0.3333, 0.6667, 0.3889], ["Ga", 0.3333, 0.1667, 0.3889], ["Ga", 0.5, 0.5, 0.3889], ["Ga", 0.6667, 0.8333, 0.3889], ["Ga", 0.5, 0.0, 0.3889], ["Ga", 0.6667, 0.3333, 0.3889], ["Ga", 0.8333, 0.6667, 0.3889], ["Ga", 0.8333, 0.1667, 0.3889], ["N", 0.1667, 0.6667, 0.3748], ["N", 0.3333, 1.0, 0.3748], ["N", 0.1667, 0.1667, 0.3748], ["N", 0.3333, 0.5, 0.3748], ["N", 0.5, 0.8333, 0.3748], ["N", 0.5, 0.3333, 0.3748], ["N", 0.6667, 0.6667, 0.3748], ["N", 0.8333, 1.0, 0.3748], ["N", 0.6667, 0.1667, 0.3748], ["N", 0.8333, 0.5, 0.3748], ["N", 0.0, 0.8333, 0.3748], ["N", 1.0, 0.3333, 0.3748], ["H", 0.3333, 1.0, 0.3523], ["H", 0.1667, 0.1667, 0.3523], ["H", 0.3333, 0.5, 0.3523], ["H", 0.5, 0.8333, 0.3523], ["H", 0.6667, 0.6667, 0.3523], ["H", 0.6667, 0.1667, 0.3523], ["H", 0.8333, 0.5, 0.3523], ["H", 0.0, 0.8333, 0.3523], ["H", 1.0, 0.3333, 0.3523], ["Ga", 0.9994, 0.4982, 0.9962], ["Ga", 0.173, 0.8236, 0.998], ["Ga", 0.0054, 0.0032, 0.9988], ["Ga", 0.1712, 0.337, 0.9992], ["Ga", 0.3295, 0.6737, 0.0015], ["Ga", 0.3274, 0.1637, 0.0028], ["Ga", 0.5103, 0.506, 0.0015], ["Ga", 0.6785, 0.8439, 0.0024], ["Ga", 0.5023, 0.0062, 0.0016], ["Ga", 0.6679, 0.3274, 0.9978], ["Ga", 0.8399, 0.6652, 0.0008], ["Ga", 0.8432, 0.1678, 0.9985], ["N", 0.1605, 0.659, 0.0154], ["N", 0.3339, 0.9965, 0.0143], ["N", 0.1655, 0.1702, 0.0154], ["N", 0.34, 0.5084, 0.0131], ["N", 0.5021, 0.8377, 0.0125], ["N", 0.5005, 0.3311, 0.0129], ["N", 0.6735, 0.6771, 0.0164], ["N", 0.8447, 0.0072, 0.016], ["N", 0.6717, 0.1651, 0.0128], ["N", 0.831, 0.4917, 0.0143], ["N", 0.0098, 0.8363, 0.0123], ["N", 0.0037, 0.3366, 0.0138], ["Ga", 0.164, 0.6646, 0.0576], ["Ga", 0.3325, 0.9985, 0.0574], ["Ga", 0.1649, 0.167, 0.0575], ["Ga", 0.3333, 0.5004, 0.0568], ["Ga", 0.5004, 0.8337, 0.0573], ["Ga", 0.501, 0.3332, 0.0568], ["Ga", 0.6681, 0.6683, 0.0582], ["Ga", 0.8361, 0.0022, 0.0577], ["Ga", 0.6687, 0.1675, 0.0568], ["Ga", 0.8336, 0.4982, 0.0567], ["Ga", 0.0016, 0.8343, 0.0562], ["Ga", 0.0004, 0.3344, 0.0562], ["N", 0.0, 0.5, 0.0712], ["N", 0.1667, 0.8333, 0.0712], ["N", 0.0, 0.0, 0.0712], ["N", 0.1667, 0.3333, 0.0712], ["N", 0.3333, 0.6667, 0.0712], ["N", 0.3333, 0.1667, 0.0712], ["N", 0.5, 0.5, 0.0712], ["N", 0.6667, 0.8333, 0.0712], ["N", 0.5, 0.0, 0.0712], ["N", 0.6667, 0.3333, 0.0712], ["N", 0.8333, 0.6667, 0.0712], ["N", 0.8333, 0.1667, 0.0712], ["Ga", 0.0, 0.5, 0.1143], ["Ga", 0.1667, 0.8333, 0.1143], ["Ga", 0.0, 0.0, 0.1143], ["Ga", 0.1667, 0.3333, 0.1143], ["Ga", 0.3333, 0.6667, 0.1143], ["Ga", 0.3333, 0.1667, 0.1143], ["Ga", 0.5, 0.5, 0.1143], ["Ga", 0.6667, 0.8333, 0.1143], ["Ga", 0.5, 0.0, 0.1143], ["Ga", 0.6667, 0.3333, 0.1143], ["Ga", 0.8333, 0.6667, 0.1143], ["Ga", 0.8333, 0.1667, 0.1143], ["N", 0.1667, 0.6667, 0.1284], ["N", 0.3333, 1.0, 0.1284], ["N", 0.1667, 0.1667, 0.1284], ["N", 0.3333, 0.5, 0.1284], ["N", 0.5, 0.8333, 0.1284], ["N", 0.5, 0.3333, 0.1284], ["N", 0.6667, 0.6667, 0.1284], ["N", 0.8333, 1.0, 0.1284], ["N", 0.6667, 0.1667, 0.1284], ["N", 0.8333, 0.5, 0.1284], ["N", 0.0, 0.8333, 0.1284], ["N", 1.0, 0.3333, 0.1284], ["Ga", 0.1667, 0.6667, 0.1715], ["Ga", 0.3333, 1.0, 0.1715], ["Ga", 0.1667, 0.1667, 0.1715], ["Ga", 0.3333, 0.5, 0.1715], ["Ga", 0.5, 0.8333, 0.1715], ["Ga", 0.5, 0.3333, 0.1715], ["Ga", 0.6667, 0.6667, 0.1715], ["Ga", 0.8333, 1.0, 0.1715], ["Ga", 0.6667, 0.1667, 0.1715], ["Ga", 0.8333, 0.5, 0.1715], ["Ga", 0.0, 0.8333, 0.1715], ["Ga", 1.0, 0.3333, 0.1715], ["N", 0.0, 0.5, 0.1856], ["N", 0.1667, 0.8333, 0.1856], ["N", 0.0, 0.0, 0.1856], ["N", 0.1667, 0.3333, 0.1856], ["N", 0.3333, 0.6667, 0.1856], ["N", 0.3333, 0.1667, 0.1856], ["N", 0.5, 0.5, 0.1856], ["N", 0.6667, 0.8333, 0.1856], ["N", 0.5, 0.0, 0.1856], ["N", 0.6667, 0.3333, 0.1856], ["N", 0.8333, 0.6667, 0.1856], ["N", 0.8333, 0.1667, 0.1856], ["Ga", 0.0, 0.5, 0.2287], ["Ga", 0.1667, 0.8333, 0.2287], ["Ga", 0.0, 0.0, 0.2287], ["Ga", 0.1667, 0.3333, 0.2287], ["Ga", 0.3333, 0.6667, 0.2287], ["Ga", 0.3333, 0.1667, 0.2287], ["Ga", 0.5, 0.5, 0.2287], ["Ga", 0.6667, 0.8333, 0.2287], ["Ga", 0.5, 0.0, 0.2287], ["Ga", 0.6667, 0.3333, 0.2287], ["Ga", 0.8333, 0.6667, 0.2287], ["Ga", 0.8333, 0.1667, 0.2287], ["N", 0.1667, 0.6667, 0.2427], ["N", 0.3333, 1.0, 0.2427], ["N", 0.1667, 0.1667, 0.2427], ["N", 0.3333, 0.5, 0.2427], ["N", 0.5, 0.8333, 0.2427], ["N", 0.5, 0.3333, 0.2427], ["N", 0.6667, 0.6667, 0.2427], ["N", 0.8333, 1.0, 0.2427], ["N", 0.6667, 0.1667, 0.2427], ["N", 0.8333, 0.5, 0.2427], ["N", 0.0, 0.8333, 0.2427], ["N", 1.0, 0.3333, 0.2427], ["H", 0.3333, 1.0, 0.2652], ["H", 0.1667, 0.1667, 0.2652], ["H", 0.3333, 0.5, 0.2652], ["H", 0.5, 0.8333, 0.2652], ["H", 0.6667, 0.6667, 0.2652], ["H", 0.6667, 0.1667, 0.2652], ["H", 0.8333, 0.5, 0.2652], ["H", 0.0, 0.8333, 0.2652], ["H", 1.0, 0.3333, 0.2652], ["Si", 0.0174, 0.3216, 0.9441], ["O", 0.8352, 0.5005, 0.8793], ["N", 0.2983, 0.6778, 0.6594], ["Si", 0.7732, 0.1572, 0.782], ["N", 0.6783, 0.299, 0.6567], ["N", 0.0303, 0.7395, 0.8568], ["O", 0.7878, 0.1888, 0.8759], ["Si", 0.8413, 0.4325, 0.6659], ["Si", 0.5558, 0.8416, 0.7788], ["Si", 0.2374, 0.0502, 0.852], ["N", 0.5933, 0.7228, 0.9241], ["Si", 0.8945, 0.1436, 0.8895], ["N", 0.964, 0.837, 0.7042], ["Si", 0.1432, 0.8464, 0.888], ["N", 0.5022, 0.5377, 0.7544], ["N", 0.2967, 0.599, 0.9246], ["N", 0.9943, 0.9893, 0.9545], ["Si", 0.2884, 0.8358, 0.8313], ["Si", 0.2197, 0.648, 0.7822], ["Si", 0.9407, 0.7749, 0.7417], ["Si", 0.5488, 0.2661, 0.8637], ["O", 0.4455, 0.5008, 0.9555], ["O", 0.2471, 0.4316, 0.8556], ["N", 0.3312, 0.9782, 0.7598], ["Si", 0.7313, 0.5638, 0.884], ["Si", 0.3486, 0.46, 0.7319], ["N", 0.0085, 0.1835, 0.8604], ["O", 0.7941, 0.7297, 0.7589], ["N", 0.3664, 0.6082, 0.7122], ["O", 0.7193, 0.8927, 0.9641], ["N", 0.8007, 0.0966, 0.6582], ["Si", 0.9302, 0.1007, 0.6808], ["Si", 0.7051, 0.1375, 0.8447], ["Si", 0.8107, 0.8202, 0.6887], ["Si", 0.7407, 0.9964, 0.7311], ["Si", 0.2162, 0.5448, 0.8383], ["N", 0.691, 0.6722, 0.7059], ["N", 0.3649, 0.2078, 0.864], ["N", 0.1772, 0.3811, 0.6584], ["Si", 0.4716, 0.0493, 0.7823], ["N", 0.1551, 0.6438, 0.7482], ["O", 0.7998, 0.8118, 0.6524], ["N", 0.1893, 0.3559, 0.7513], ["Si", 0.1508, 0.0223, 0.9428], ["Si", 0.4427, 0.6619, 0.6772], ["N", 0.3863, 0.7431, 0.7674], ["Si", 0.7725, 0.5732, 0.7017], ["Si", 0.3576, 0.2058, 0.6957], ["Si", 0.0133, 0.273, 0.7378], ["O", 0.449, 0.2805, 0.9246], ["N", 0.0912, 0.9714, 0.8751], ["O", 0.9926, 0.465, 0.6504], ["N", 0.5707, 0.976, 0.8547], ["Si", 0.0557, 0.0051, 0.7983], ["O", 0.6682, 0.5607, 0.971], ["Si", 0.7709, 0.5111, 0.9495], ["Si", 0.329, 0.3804, 0.6694], ["N", 0.1822, 0.8703, 0.6605], ["Si", 0.4731, 0.9897, 0.8818], ["N", 0.9294, 0.9405, 0.8258], ["N", 0.1716, 0.3371, 0.9576], ["N", 0.7941, 0.7411, 0.8752], ["N", 0.6856, 0.3333, 0.9543], ["N", 0.8382, 0.5848, 0.6662], ["N", 0.3398, 0.8532, 0.7089], ["Si", 0.4507, 0.7291, 0.908], ["Si", 0.3455, 0.9168, 0.9376], ["Si", 0.6037, 0.597, 0.9408], ["N", 0.4834, 0.1637, 0.7085], ["N", 0.5495, 0.1596, 0.8947], ["N", 0.0193, 0.296, 0.9071], ["N", 0.076, 0.1765, 0.7996], ["N", 0.2537, 0.778, 0.9616], ["Si", 0.9495, 0.1102, 0.827], ["N", 0.8123, 0.1331, 0.8178], ["Si", 0.6325, 0.9925, 0.6747], ["N", 0.6441, 0.2517, 0.8364], ["N", 0.0357, 0.4824, 0.9544], ["Si", 0.1977, 0.3496, 0.7891], ["Si", 0.9496, 0.8437, 0.855], ["N", 0.3445, 0.238, 0.659], ["Si", 0.5123, 0.4682, 0.7871], ["O", 0.477, 0.0648, 0.9525], ["N", 0.0631, 0.4872, 0.8588], ["N", 0.6398, 0.8371, 0.747], ["Si", 0.0082, 0.5358, 0.7294], ["Si", 0.6539, 0.3273, 0.8015], ["Si", 0.1443, 0.5105, 0.6685], ["O", 0.3196, 0.3893, 0.905], ["N", 0.485, 0.9782, 0.6581], ["N", 0.7131, 0.5646, 0.9209], ["N", 0.101, 0.6816, 0.9048], ["O", 0.0165, 0.2317, 0.7033], ["O", 0.5119, 0.2101, 0.7845], ["Si", 0.1578, 0.6302, 0.9358], ["Si", 0.5199, 0.8052, 0.8419], ["O", 0.4121, 0.9687, 0.8134], ["Si", 0.3512, 0.0055, 0.7228], ["N", 0.6472, 0.4732, 0.8018], ["O", 0.6476, 0.0435, 0.7094], ["O", 0.774, 0.3061, 0.7846], ["N", 0.4299, 0.8751, 0.911], ["Si", 0.7015, 0.8084, 0.8934], ["N", 0.1755, 0.7542, 0.8024], ["O", 0.9139, 0.6309, 0.9644], ["O", 0.2701, 0.1122, 0.9653], ["O", 0.3539, 0.3774, 0.7988], ["O", 0.8198, 0.3578, 0.699], ["N", 0.0512, 0.8961, 0.7686], ["O", 0.038, 0.0427, 0.6644], ["N", 0.4632, 0.541, 0.6585], ["N", 0.5436, 0.7481, 0.8754], ["O", 0.0886, 0.5403, 0.6983], ["N", 0.9029, 0.6069, 0.7294], ["Si", 0.0924, 0.3554, 0.8723], ["N", 0.828, 0.9682, 0.7035], ["N", 0.3339, 0.7177, 0.8425], ["O", 0.6372, 0.4198, 0.7074], ["O", 0.9658, 0.3865, 0.7437], ["N", 0.2198, 0.9479, 0.9215], ["N", 0.5725, 0.4269, 0.8743], ["N", 0.8786, 0.1693, 0.9573], ["O", 0.5789, 0.8186, 0.6742], ["Si", 0.6414, 0.284, 0.6944], ["Si", 0.3002, 0.4511, 0.9362], ["Si", 0.8492, 0.0073, 0.9452], ["N", 0.8142, 0.9827, 0.9069], ["N", 0.3014, 0.9322, 0.8644], ["Si", 0.1945, 0.9007, 0.7842], ["Si", 0.551, 0.2149, 0.931], ["Si", 0.4132, 0.3284, 0.8923], ["Si", 0.0032, 0.5892, 0.8735], ["Si", 0.3191, 0.7185, 0.732], ["N", 0.8641, 0.1312, 0.7537], ["N", 0.2005, 0.0106, 0.8143], ["N", 0.6063, 0.0235, 0.7748], ["N", 0.5861, 0.7907, 0.8109], ["Si", 0.6505, 0.6905, 0.7415], ["N", 0.3464, 0.35, 0.7059], ["Si", 0.1061, 0.9415, 0.6838], ["N", 0.1877, 0.4968, 0.8018], ["N", 0.2297, 0.0453, 0.708], ["Si", 0.3232, 0.8509, 0.6712]]}, "definitions": "The barrier for holes is the channel's valence edge less the insulator's, and that for electrons is the insulator's conduction edge less the channel's. By our own rule, the glass's valence edge passes over one filled level for every 20 anions, which in oxides usually puts it 0.2 to 0.7 eV under the highest, and with nitrogen can put it further. Its conduction edge passes over up to as many empty levels that are spread over fewer than ten atoms.", "run_times": ["r²SCAN and HSE06 on the channel's crystal (4 atoms): 11 s on 16 vCPUs (Intel Xeon).", "melt, quench and vibrations of the glass with PET-MAD, 6 runs (129 atoms): 2,822 to 3,154 s each on 4 vCPUs (AMD EPYC).", "r²SCAN relaxation of the glass in the DFT code, 5 runs (129 atoms): 83 to 142 s each on 16 vCPUs (AMD EPYC, Intel Xeon).", "levels of the glass in the DFT code, once with HSE06 and twice with dielectric-dependent PBE0, 5 runs (129 atoms): 141 to 441 s each on 16 vCPUs (AMD EPYC, Intel Xeon).", "r²SCAN relaxation of the glass in the DFT code, with no result: 363 s on 16 vCPUs (Intel Xeon).", "melt and quench of the insulator on the channel with PET-MAD, 10 runs (311 atoms): 943 to 1,891 s each on 16 vCPUs (AMD EPYC, Intel Xeon).", "r²SCAN relaxation of the stack in the DFT code, 10 runs (401 atoms): 306 to 1,859 s each on 16 vCPUs (AMD EPYC, Intel Xeon)."]}